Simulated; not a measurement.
{"material": "TaSi₂ on AlGaAs₂(001)", "family": "semiconductors under one contact", "design": {"semiconductor": "AlGaAs2", "face": "(001)", "contact": "TaSi2"}, "name": "TaSi₂ on AlGaAs₂(001)", "semiconductor": "AlGaAs2", "semiconductor_face": "(001)", "contact": "TaSi2", "contact_structure": "CrSi₂ type", "contact_space_group": "P6_222", "spin": "none, so any magnetic order is left out", "terminating_element": null, "segregated_element": null, "method": "Periodic cells of alternating semiconductor and contact, each with two interfaces and its own orientation of the contact, which takes the strain. The learned potential PET-MAD chose each cell's endings and arrangement. Our DFT code then relaxed all but the semiconductor's middle in r²SCAN (PAW, 480 eV). A barrier joins r²SCAN's Fermi level to the bulk's HSE06 band edges through the electrostatic potential in that middle, with spin–orbit coupling in the valence edge. It and the interface energy are means of the cell's two interfaces. The interface energy is against the bulk semiconductor and the strained contact, whose strain energy is the learned potential's, at the chemical potentials given, which are in the middle of any range that is left free, and against the pure element for any added atoms. That with no reservoir has each cell at the potentials that favour it least, of those that the two crystals allow with the difference between the two mixed elements held as given. A relaxation has settled once its forces are under 0.12 eV/Å and the next step promises under 0.03 eV, or once they are under 0.35 eV/Å and two steps have gained under 0.03 eV.", "check_against_measurements": {"summary": "The calculated electron barriers were compared with 84 published values, for cleanly laid metals and a few silicides on 16 semiconductors, and their difference between two semiconductors under one contact was 0.42 eV off (root mean square), or 0.38 eV without two partly finished cases. Diamond, SiC, GaN and ZnO were then set aside, as their barriers had been 0.6 to 1.2 eV off in separate checks of changing the contact, and on the other eleven it was 0.30 eV off, against 0.58 eV for predicting none, with barriers that were 0.16 eV too low on average, and nearly 0.4 eV on ZnS, ZnTe and CdTe. The difference between two contacts on one III–V crystal was worse than predicting none, and so was that between two nitrides or other such compounds on Si or Ge. On Ge, counting a later comparison, six of the seven contacts that were calculated under 0.35 eV measure 0.49 to 0.60. The ordered alloys, InAs, GaSb, AlSb, AlP, BP, BAs, BeTe, CdSe, the polar faces of CdS, compound contacts on any of these but Si and Ge, hole barriers, interface energies and the effect of changing the face are unchecked.", "properties": {"electron barrier": {"bar": "missed, with an error in a change of 0.42 eV, against a bar of 0.40 and 1.50 for predicting no change, once two partly finished cases are counted", "least_change_taken_as_resolved": "0.45 eV"}}, "failed": {"a barrier's change between two contacts on one III–V crystal": "an error in a change of 0.22 eV, against a bar of 0.40 and 0.17 for predicting no change", "a barrier's change between two nitrides or other such compounds on Si or Ge": "an error in a change of 0.36 eV, against a bar of 0.40 and 0.26 for predicting no change"}}, "notes": ["arsenic's chemical potential is against its layers as r²SCAN relaxed them, which lie much further apart than in grey arsenic", "every interface is clean and at 0 K; the search lets the outer 3 to 4 Å of each crystal mix, which for a reactive metal can take up most or all of the contact, as that may be only 11 Å thick", "the search is short and can miss the lowest arrangement, and the barriers have no image lowering or band bending", "the k-mesh is shifted to leave out the zone's centre, so states at a band's very edge aren't sampled; a negative barrier means that the Fermi level lies in the band, and its size is rough", "VASP supplied the band edges' small steps from the k-mesh to the true extrema, and the spin–orbit shift", "the two mixed elements' chemical potentials differ as the energies of formation of AlAs and GaAs do, or as nearly as the contact allows", "AlGaAs₂ is an ordered crystal, which stands for the alloy with equal parts", "a parent compound's calculated gap is 0.2 to 0.4 eV too narrow, so this crystal's is probably narrower than the real alloy's"], "caution": "Some of these results are doubtful; see the notes after them.", "electron_barrier_eV": 0.81, "hole_barrier_eV": 0.93, "hse06_band_gap_eV": 1.74, "interface_energy_J_per_m2": 1.64, "interface_energy_with_no_reservoir_J_per_m2": 2.04, "values_are": "means over the cells", "cells_without_a_result": 0, "barrier_standard_error_eV": 0.1, "barrier_standard_error_is": "from these cells' scatter", "chemical_potentials_against_the_elements_eV": {"Al": -0.79, "Ga": -0.45, "As": -0.45, "Ta": -0.69, "Si": -0.35}, "cells": [{"contact_face": "(0001)", "contact_strains_percent": [0.8, -3.0], "area_angstrom2": 96.7, "formula": "Al24As54Ga24Si90Ta47", "electron_barrier_eV": 0.65, "hole_barrier_eV": 1.09, "interface_energy_J_per_m2": 1.88, "rough_electron_barriers_at_the_semiconductors_upper_and_lower_faces_from_the_field_in_its_middle_eV": [0.56, 0.74], "k_mesh": [4, 2, 1], "largest_force_eV_per_angstrom": 0.058, "relaxation_settled": true, "thickest_mixed_layer_angstrom": 0.2, "contact_atoms": 137, "contact_atoms_over_3.6_angstrom_from_the_semiconductors": 105, "structure_from_the_learned_potential": {"lattice_angstrom": [[-8.029, 0.0, 0.0], [-4.015, -12.044, 0.0], [0.081, 3.196, 44.607]], "species": ["Si", "Si", "Si", "Si", "Si", "Si", "Si", "Si", "Ta", "Si", "Ta", "Ta", "Si", "Ta", "Ta", "Ta", "Si", "Si", "Si", "Si", "Si", "Si", "Ta", "Ta", "Ta", "Ta", "Si", "Si", "Si", "Si", "As", "As", "Ta", "As", "As", "As", "As", "Al", "Al", "Al", "Al", "Al", "Al", "As", "As", "As", "As", "As", "As", "Ga", "Ga", "Ga", "Ga", "Ga", "Ga", "As", "As", "As", "As", "As", "As", "Al", "Al", "Al", "Al", "Al", "Al", "As", "As", "As", "As", "As", "As", "Ga", "Ga", "Ga", "Ga", "Ga", "Ga", "As", "As", "As", "As", "As", "As", "Al", "Al", "Al", "Al", "Al", "Al", "As", "As", "As", "As", "As", "As", "Ga", "Ga", "Ga", "Ga", "Ga", "Ga", "As", "As", "As", "As", "As", "As", "Al", "Al", "Al", "Al", "Al", "Al", "As", "As", "As", "As", "As", "As", "Ga", "Ga", "Ga", "Ga", "Ga", "Ga", "As", "As", "As", "As", "As", "Ta", "As", "Ta", "Ta", "Si", "Si", "Si", "Si", "Si", "Si", "Si", "Si", "Ta", "Ta", "Ta", "Si", "Si", "Si", "Si", "Si", "Si", "Ta", "Ta", "Si", "Si", "Si", "Si", "Ta", "Ta", "Ta", "Si", "Si", "Si", "Si", "Si", "Si", "Si", "Ta", "Ta", "Ta", "Ta", "Ta", "Si", "Si", "Si", "Si", "Si", "Ta", "Ta", "Ta", "Ta", "Ta", "Si", "Si", "Si", "Si", "Si", "Si", "Si", "Si", "Si", "Si", "Si", "Si", "Si", "Si", "Si", "Si", "Si", "Si", "Si", "Si", "Ta", "Ta", "Ta", "Ta", "Ta", "Si", "Si", "Si", "Si", "Si", "Ta", "Ta", "Ta", "Ta", "Ta", "Si", "Si", "Si", "Si", "Si", "Ta", "Ta", "Ta", "Ta", "Ta", "Si", "Si", "Si", "Si", "Si", "Si", "Si", "Si", "Si", "Si"], "cartesian_positions_angstrom": [[-4.741, -7.294, -15.672], [-3.437, -4.669, -15.668], [-7.47, -2.363, -15.624], [-8.732, -9.618, -15.622], [-0.704, -0.03, -15.591], [-4.72, -2.395, -15.601], [-7.462, -11.945, -15.588], [-3.45, -9.575, -15.588], [-2.088, -2.375, -15.582], [-8.737, -4.838, -15.582], [-6.081, -9.598, -15.574], [-10.109, -12.015, -15.574], [-7.469, -7.141, -15.577], [-6.079, -4.77, -15.573], [-10.132, -7.204, -15.562], [-4.095, -5.982, -13.643], [-9.41, -10.661, -13.472], [-6.768, -1.341, -13.468], [-1.231, -1.272, -13.452], [-9.544, -5.902, -13.455], [-6.675, -6.086, -13.457], [-6.914, -10.716, -13.446], [-4.11, -1.082, -13.399], [-4.044, -10.91, -13.395], [-8.074, -3.64, -13.35], [-8.114, -8.356, -13.352], [-2.841, -3.61, -13.311], [-5.282, -3.514, -13.306], [-5.276, -8.338, -13.292], [-2.843, -8.494, -13.284], [-6.069, -12.027, -11.521], [-6.052, -0.005, -11.456], [-8.145, -5.999, -11.383], [-6.315, -3.953, -11.221], [-6.372, -8.168, -11.21], [-1.706, -3.791, -11.202], [-9.749, -8.142, -11.189], [-3.018, -5.975, -11.125], [-6.127, -1.93, -9.868], [-6.145, -10.138, -9.834], [-9.996, -10.142, -9.838], [-1.955, -1.858, -9.805], [-5.978, -6.052, -9.708], [-3.821, -6.019, -8.677], [-8.161, -6.014, -8.618], [-4.049, -10.074, -8.542], [-4.048, -1.962, -8.539], [-8.035, -1.936, -8.385], [-8.065, -10.107, -8.38], [-3.99, -8.006, -7.164], [-3.989, -4.034, -7.164], [-8.028, -7.97, -7.124], [-8.024, -4.065, -7.118], [-4.024, -11.988, -7.004], [-4.036, -0.052, -6.999], [-10.037, -8.025, -5.691], [-2.006, -4.02, -5.691], [-6.001, -8.014, -5.711], [-5.998, -4.027, -5.707], [-10.051, -12.043, -5.619], [-6.034, -12.045, -5.627], [-10.037, -10.037, -4.256], [-2.007, -6.022, -4.256], [-6.022, -10.037, -4.256], [-6.022, -6.022, -4.256], [-6.022, -2.007, -4.256], [-2.007, -2.007, -4.256], [-8.029, -10.037, -2.844], [-8.029, -6.022, -2.844], [-4.015, -10.037, -2.844], [-4.015, -6.022, -2.844], [-4.015, -2.007, -2.844], [-8.029, -2.007, -2.844], [-8.029, -8.029, -1.422], [-8.029, -4.015, -1.422], [-4.015, -8.029, -1.422], [-4.015, -4.015, -1.422], [-8.029, -12.044, -1.422], [0.0, 0.0, -1.422], [-10.037, -8.029, 0.0], [-2.007, -4.015, 0.0], [-6.022, -8.029, 0.0], [-6.022, -4.015, 0.0], [-10.037, -12.044, 0.0], [-6.022, -12.044, 0.0], [-10.037, -10.037, 1.411], [-2.007, -6.022, 1.411], [-6.022, -10.037, 1.411], [-6.022, -6.022, 1.411], [-6.022, -2.007, 1.411], [-2.007, -2.007, 1.411], [-8.029, -10.037, 2.822], [-8.029, -6.022, 2.822], [-4.015, -10.037, 2.822], [-4.015, -6.022, 2.822], [-4.015, -2.007, 2.822], [-8.029, -2.007, 2.822], [-8.029, -8.029, 4.245], [-8.029, -4.015, 4.245], [-4.015, -8.029, 4.245], [-4.015, -4.015, 4.245], [-8.029, -12.044, 4.245], [0.0, 0.0, 4.245], [-10.043, -8.058, 5.677], [-2.007, -4.014, 5.658], [-6.017, -8.017, 5.689], [-6.022, -4.016, 5.68], [-10.041, -12.063, 5.689], [-6.015, -12.021, 5.682], [-10.014, -6.031, 7.037], [-2.032, -2.001, 7.047], [-6.06, -6.008, 7.098], [-10.057, -10.063, 7.101], [-5.987, -2.025, 7.103], [-6.008, -10.014, 7.106], [-3.99, -5.903, 8.445], [-8.055, -2.129, 8.457], [-8.036, -10.044, 8.477], [-8.073, -6.037, 8.529], [-3.978, -2.001, 8.539], [-4.016, -10.036, 8.582], [-3.995, -7.808, 9.884], [-8.052, -0.216, 9.888], [-8.086, -8.077, 9.904], [-7.984, -12.005, 9.914], [-8.078, -4.067, 10.005], [-3.962, -3.98, 10.006], [-6.013, -8.177, 11.231], [-10.058, -11.917, 11.249], [-6.02, -4.051, 11.272], [-1.986, -0.062, 11.454], [-10.066, -7.953, 11.453], [-4.016, -10.027, 11.538], [-2.005, -4.026, 11.647], [-10.029, -6.31, 13.587], [-2.008, -1.68, 13.591], [-8.606, -8.813, 13.637], [-7.447, -11.213, 13.64], [-7.396, -1.607, 13.665], [-7.394, -6.378, 13.664], [-3.335, -8.743, 13.655], [-4.69, -11.293, 13.66], [-4.637, -6.38, 13.67], [-4.645, -1.605, 13.67], [-5.995, -8.773, 13.682], [-10.058, -11.256, 13.686], [-6.02, -3.986, 13.727], [-8.588, -3.988, 13.746], [-3.451, -3.99, 13.749], [-8.682, -6.463, 15.827], [-3.355, -1.523, 15.831], [-3.348, -6.329, 15.83], [-0.66, -1.659, 15.83], [-10.026, -8.815, 15.85], [-6.027, -11.218, 15.851], [-7.384, -8.752, 15.86], [-4.655, -8.867, 15.856], [-8.667, -11.278, 15.861], [-11.399, -11.162, 15.856], [-6.016, -6.404, 15.896], [-6.022, -1.582, 15.899], [-2.005, -3.993, 15.903], [-7.371, -3.934, 15.925], [-4.667, -4.053, 15.925], [-2.732, -0.376, 18.042], [-10.761, -10.016, 18.038], [-6.754, -7.613, 18.054], [-2.738, -5.207, 18.055], [-6.746, -2.784, 18.07], [-8.027, -0.382, 18.036], [-8.027, -10.017, 18.05], [-4.012, -7.608, 18.037], [-8.034, -5.208, 18.058], [-4.006, -2.782, 18.059], [-5.285, -0.373, 18.057], [-5.292, -10.015, 18.04], [-9.307, -7.611, 18.043], [-5.294, -5.204, 18.073], [-1.273, -2.779, 18.056], [-2.005, -1.583, 20.231], [-10.034, -11.218, 20.227], [-6.018, -8.813, 20.226], [-10.033, -6.405, 20.231], [-6.019, -3.994, 20.234], [-7.378, -1.639, 20.243], [-7.374, -11.28, 20.24], [-3.362, -8.872, 20.235], [-7.375, -6.466, 20.246], [-3.36, -4.056, 20.244], [-4.659, -11.156, 20.236], [-8.675, -8.748, 20.241], [-4.657, -6.346, 20.245], [-8.676, -3.929, 20.244], [-4.66, -1.518, 20.248], [-11.392, -11.158, 22.435], [-7.377, -8.75, 22.435], [-3.362, -6.343, 22.438], [-7.378, -3.933, 22.438], [-3.362, -1.522, 22.438], [-0.643, -1.645, 22.438], [-8.672, -11.279, 22.435], [-4.656, -8.873, 22.435], [-8.672, -6.464, 22.44], [-4.658, -4.057, 22.44], [-6.018, -1.584, 22.45], [-6.016, -11.219, 22.448], [-10.032, -8.811, 22.448], [-6.017, -6.404, 22.451], [-2.003, -3.994, 22.451], [-2.731, -0.378, 24.624], [-10.764, -10.015, 24.622], [-6.744, -7.612, 24.63], [-2.732, -5.204, 24.623], [-6.748, -2.79, 24.621], [-8.024, -0.38, 24.628], [-8.025, -10.016, 24.628], [-4.009, -7.61, 24.629], [-8.025, -5.202, 24.631], [-4.01, -2.791, 24.628], [-5.286, -0.375, 24.623], [-5.29, -10.011, 24.631], [-9.3, -7.608, 24.627], [-5.287, -5.201, 24.63], [-1.272, -2.789, 24.623], [-1.992, -1.586, 26.797], [-10.029, -11.216, 26.796], [-6.014, -8.812, 26.826], [-10.032, -6.408, 26.8], [-6.028, -3.994, 26.799], [-7.369, -1.649, 26.817], [-7.373, -11.272, 26.822], [-3.358, -8.875, 26.822], [-7.364, -6.464, 26.821], [-3.354, -4.054, 26.813], [-4.662, -11.156, 26.818], [-8.668, -8.745, 26.824], [-4.654, -6.348, 26.827], [-8.679, -3.927, 26.821], [-4.661, -1.523, 26.812]]}, "structure_relaxed_in_r2scan": {"lattice_angstrom": [[-8.029, 0.0, 0.0], [-4.015, -12.044, 0.0], [0.096, 3.185, 44.633]], "species": ["Si", "Si", "Si", "Si", "Si", "Si", "Si", "Si", "Ta", "Si", "Ta", "Ta", "Si", "Ta", "Ta", "Ta", "Si", "Si", "Si", "Si", "Si", "Si", "Ta", "Ta", "Ta", "Ta", "Si", "Si", "Si", "Si", "As", "As", "Ta", "As", "As", "As", "As", "Al", "Al", "Al", "Al", "Al", "Al", "As", "As", "As", "As", "As", "As", "Ga", "Ga", "Ga", "Ga", "Ga", "Ga", "As", "As", "As", "As", "As", "As", "Al", "Al", "Al", "Al", "Al", "Al", "As", "As", "As", "As", "As", "As", "Ga", "Ga", "Ga", "Ga", "Ga", "Ga", "As", "As", "As", "As", "As", "As", "Al", "Al", "Al", "Al", "Al", "Al", "As", "As", "As", "As", "As", "As", "Ga", "Ga", "Ga", "Ga", "Ga", "Ga", "As", "As", "As", "As", "As", "As", "Al", "Al", "Al", "Al", "Al", "Al", "As", "As", "As", "As", "As", "As", "Ga", "Ga", "Ga", "Ga", "Ga", "Ga", "As", "As", "As", "As", "As", "Ta", "As", "Ta", "Ta", "Si", "Si", "Si", "Si", "Si", "Si", "Si", "Si", "Ta", "Ta", "Ta", "Si", "Si", "Si", "Si", "Si", "Si", "Ta", "Ta", "Si", "Si", "Si", "Si", "Ta", "Ta", "Ta", "Si", "Si", "Si", "Si", "Si", "Si", "Si", "Ta", "Ta", "Ta", "Ta", "Ta", "Si", "Si", "Si", "Si", "Si", "Ta", "Ta", "Ta", "Ta", "Ta", "Si", "Si", "Si", "Si", "Si", "Si", "Si", "Si", "Si", "Si", "Si", "Si", "Si", "Si", "Si", "Si", "Si", "Si", "Si", "Si", "Ta", "Ta", "Ta", "Ta", "Ta", "Si", "Si", "Si", "Si", "Si", "Ta", "Ta", "Ta", "Ta", "Ta", "Si", "Si", "Si", "Si", "Si", "Ta", "Ta", "Ta", "Ta", "Ta", "Si", "Si", "Si", "Si", "Si", "Si", "Si", "Si", "Si", "Si"], "cartesian_positions_angstrom": [[-4.746, -7.281, -15.663], [-3.458, -4.662, -15.666], [-7.499, -2.336, -15.619], [-8.737, -9.618, -15.609], [-0.729, -0.01, -15.577], [-4.751, -2.401, -15.618], [-7.476, -11.937, -15.58], [-3.45, -9.538, -15.591], [-2.117, -2.334, -15.559], [-8.748, -4.842, -15.584], [-6.083, -9.611, -15.55], [-10.125, -12.002, -15.574], [-7.494, -7.13, -15.58], [-6.088, -4.771, -15.582], [-10.154, -7.177, -15.569], [-4.13, -5.951, -13.629], [-9.455, -10.642, -13.458], [-6.779, -1.322, -13.452], [-1.181, -1.266, -13.418], [-9.563, -5.882, -13.444], [-6.727, -6.078, -13.467], [-7.015, -10.696, -13.41], [-4.162, -1.082, -13.474], [-4.03, -10.88, -13.462], [-8.099, -3.64, -13.365], [-8.133, -8.336, -13.358], [-2.883, -3.615, -13.304], [-5.314, -3.479, -13.343], [-5.282, -8.311, -13.314], [-2.869, -8.466, -13.254], [-6.114, -12.036, -11.55], [-6.062, -0.001, -11.425], [-8.167, -5.995, -11.373], [-6.26, -4.031, -11.237], [-6.308, -8.132, -11.199], [-1.698, -3.783, -11.201], [-9.71, -8.138, -11.171], [-2.991, -5.986, -11.124], [-6.12, -1.967, -9.922], [-6.108, -10.12, -9.847], [-9.992, -10.141, -9.853], [-1.995, -1.864, -9.793], [-5.924, -6.074, -9.736], [-3.793, -6.024, -8.651], [-8.116, -6.023, -8.61], [-4.029, -10.078, -8.528], [-4.074, -1.973, -8.523], [-8.033, -1.948, -8.411], [-8.047, -10.112, -8.391], [-3.983, -8.009, -7.157], [-3.984, -4.04, -7.156], [-8.014, -7.981, -7.128], [-8.017, -4.067, -7.127], [-4.012, -12.009, -7.019], [-4.035, -0.048, -7.005], [-10.024, -8.029, -5.686], [-1.997, -4.02, -5.686], [-5.996, -8.018, -5.701], [-5.998, -4.024, -5.7], [-10.048, -12.044, -5.616], [-6.026, -12.047, -5.632], [-10.037, -10.037, -4.256], [-2.007, -6.022, -4.256], [-6.022, -10.037, -4.256], [-6.022, -6.022, -4.256], [-6.022, -2.007, -4.256], [-2.007, -2.007, -4.256], [-8.029, -10.037, -2.844], [-8.029, -6.022, -2.844], [-4.015, -10.037, -2.844], [-4.015, -6.022, -2.844], [-4.015, -2.007, -2.844], [-8.029, -2.007, -2.844], [-8.029, -8.029, -1.422], [-8.029, -4.015, -1.422], [-4.015, -8.029, -1.422], [-4.015, -4.015, -1.422], [-8.029, -12.044, -1.422], [0.0, 0.0, -1.422], [-10.037, -8.029, 0.0], [-2.007, -4.015, 0.0], [-6.022, -8.029, 0.0], [-6.022, -4.015, 0.0], [-10.037, -12.044, 0.0], [-6.022, -12.044, 0.0], [-10.037, -10.037, 1.411], [-2.007, -6.022, 1.411], [-6.022, -10.037, 1.411], [-6.022, -6.022, 1.411], [-6.022, -2.007, 1.411], [-2.007, -2.007, 1.411], [-8.029, -10.037, 2.822], [-8.029, -6.022, 2.822], [-4.015, -10.037, 2.822], [-4.015, -6.022, 2.822], [-4.015, -2.007, 2.822], [-8.029, -2.007, 2.822], [-8.029, -8.029, 4.245], [-8.029, -4.015, 4.245], [-4.015, -8.029, 4.245], [-4.015, -4.015, 4.245], [-8.029, -12.044, 4.245], [0.0, 0.0, 4.245], [-10.043, -8.059, 5.668], [-2.007, -4.012, 5.644], [-6.016, -8.016, 5.683], [-6.022, -4.012, 5.67], [-10.043, -12.057, 5.683], [-6.015, -12.015, 5.67], [-10.005, -6.029, 7.034], [-2.037, -2.0, 7.041], [-6.052, -6.004, 7.104], [-10.052, -10.06, 7.111], [-5.993, -2.022, 7.108], [-6.008, -10.013, 7.112], [-3.972, -5.892, 8.435], [-8.07, -2.133, 8.446], [-8.031, -10.036, 8.474], [-8.072, -6.051, 8.524], [-3.974, -1.977, 8.53], [-4.014, -10.034, 8.581], [-4.003, -7.808, 9.851], [-8.043, -0.21, 9.858], [-8.057, -8.08, 9.926], [-8.005, -11.99, 9.929], [-8.062, -4.073, 9.988], [-3.975, -3.961, 9.986], [-5.98, -8.088, 11.231], [-10.082, -11.968, 11.239], [-6.017, -4.037, 11.256], [-1.988, 0.0, 11.446], [-10.06, -8.002, 11.442], [-4.011, -10.024, 11.581], [-2.003, -4.006, 11.639], [-10.038, -6.36, 13.576], [-1.993, -1.642, 13.576], [-8.603, -8.835, 13.642], [-7.442, -11.207, 13.64], [-7.406, -1.6, 13.638], [-7.43, -6.382, 13.658], [-3.328, -8.724, 13.647], [-4.686, -11.323, 13.649], [-4.619, -6.401, 13.645], [-4.605, -1.615, 13.66], [-5.986, -8.794, 13.695], [-10.058, -11.243, 13.699], [-6.016, -3.997, 13.73], [-8.588, -3.999, 13.718], [-3.445, -3.999, 13.717], [-8.676, -6.465, 15.825], [-3.355, -1.529, 15.823], [-3.355, -6.323, 15.826], [-0.646, -1.671, 15.825], [-10.022, -8.821, 15.862], [-6.023, -11.217, 15.86], [-7.372, -8.754, 15.858], [-4.646, -8.898, 15.855], [-8.674, -11.282, 15.859], [-11.4, -11.14, 15.856], [-6.013, -6.426, 15.861], [-6.018, -1.568, 15.863], [-2.002, -3.997, 15.875], [-7.367, -3.923, 15.9], [-4.666, -4.071, 15.901], [-2.728, -0.392, 18.044], [-10.763, -10.021, 18.05], [-6.744, -7.611, 18.055], [-2.73, -5.21, 18.056], [-6.745, -2.785, 18.058], [-8.025, -0.384, 18.044], [-8.023, -10.018, 18.041], [-4.006, -7.609, 18.043], [-8.025, -5.205, 18.054], [-4.006, -2.789, 18.051], [-5.287, -0.381, 18.055], [-5.284, -10.016, 18.049], [-9.302, -7.601, 18.046], [-5.287, -5.208, 18.058], [-1.271, -2.785, 18.055], [-2.001, -1.584, 20.247], [-10.029, -11.223, 20.245], [-6.016, -8.812, 20.244], [-10.03, -6.408, 20.249], [-6.016, -3.997, 20.243], [-7.382, -1.647, 20.242], [-7.378, -11.284, 20.237], [-3.366, -8.876, 20.236], [-7.379, -6.467, 20.242], [-3.364, -4.062, 20.236], [-4.651, -11.159, 20.236], [-8.665, -8.753, 20.237], [-4.649, -6.346, 20.243], [-8.669, -3.93, 20.237], [-4.65, -1.525, 20.24], [-11.393, -11.158, 22.45], [-7.379, -8.748, 22.449], [-3.366, -6.344, 22.452], [-7.379, -3.93, 22.449], [-3.365, -1.525, 22.448], [-0.638, -1.649, 22.448], [-8.665, -11.285, 22.449], [-4.651, -8.877, 22.45], [-8.667, -6.468, 22.451], [-4.652, -4.061, 22.449], [-6.016, -1.584, 22.447], [-6.013, -11.223, 22.447], [-10.03, -8.812, 22.443], [-6.017, -6.405, 22.451], [-2.001, -3.999, 22.445], [-2.734, -0.381, 24.634], [-10.763, -10.014, 24.636], [-6.738, -7.617, 24.645], [-2.726, -5.206, 24.637], [-6.747, -2.791, 24.633], [-8.027, -0.38, 24.636], [-8.023, -10.016, 24.635], [-4.007, -7.61, 24.64], [-8.018, -5.203, 24.636], [-4.006, -2.792, 24.637], [-5.288, -0.377, 24.633], [-5.293, -10.011, 24.643], [-9.299, -7.611, 24.638], [-5.282, -5.201, 24.637], [-1.269, -2.794, 24.633], [-1.99, -1.588, 26.811], [-10.036, -11.223, 26.809], [-6.015, -8.814, 26.86], [-10.024, -6.404, 26.818], [-6.03, -3.995, 26.816], [-7.38, -1.642, 26.835], [-7.384, -11.274, 26.841], [-3.365, -8.872, 26.841], [-7.368, -6.452, 26.845], [-3.365, -4.057, 26.83], [-4.66, -11.174, 26.842], [-8.664, -8.755, 26.838], [-4.642, -6.354, 26.852], [-8.671, -3.945, 26.839], [-4.652, -1.526, 26.826]]}}, {"contact_face": "(10-10)", "contact_strains_percent": [4.3, -1.4], "area_angstrom2": 96.7, "formula": "Al24As54Ga24Si59Ta33", "electron_barrier_eV": 0.78, "hole_barrier_eV": 0.96, "interface_energy_J_per_m2": 1.47, "k_mesh": [4, 2, 1], "largest_force_eV_per_angstrom": 0.098, "relaxation_settled": true, "thickest_mixed_layer_angstrom": 0.0, "contact_atoms": 92, "contact_atoms_over_3.6_angstrom_from_the_semiconductors": 57, "structure_from_the_learned_potential": {"lattice_angstrom": [[8.029, 0.0, 0.0], [0.0, 12.044, 0.0], [-2.018, 1.99, 38.208]], "species": ["Ta", "Ta", "Ta", "Si", "Si", "Si", "Si", "Si", "Si", "Si", "Si", "Si", "Ta", "Ta", "Ta", "Ta", "Ta", "Ta", "Si", "Si", "Si", "As", "As", "As", "As", "As", "As", "Al", "Al", "Al", "Al", "Al", "Al", "As", "As", "As", "As", "As", "As", "Ga", "Ga", "Ga", "Ga", "Ga", "Ga", "As", "As", "As", "As", "As", "As", "Al", "Al", "Al", "Al", "Al", "Al", "As", "As", "As", "As", "As", "As", "Ga", "Ga", "Ga", "Ga", "Ga", "Ga", "As", "As", "As", "As", "As", "As", "Al", "Al", "Al", "Al", "Al", "Al", "As", "As", "As", "As", "As", "As", "Ga", "Ga", "Ga", "Ga", "Ga", "Ga", "As", "As", "As", "As", "As", "As", "Al", "Al", "Al", "Al", "Al", "Al", "As", "As", "As", "As", "As", "As", "Ga", "Ga", "Ga", "Ga", "Ga", "Ga", "As", "As", "As", "As", "As", "As", "Si", "Si", "Ta", "Ta", "Ta", "Ta", "Ta", "Ta", "Si", "Si", "Si", "Si", "Si", "Si", "Si", "Si", "Si", "Ta", "Ta", "Ta", "Si", "Si", "Si", "Si", "Si", "Si", "Si", "Si", "Si", "Ta", "Ta", "Ta", "Ta", "Ta", "Ta", "Si", "Si", "Si", "Si", "Si", "Si", "Si", "Si", "Si", "Ta", "Ta", "Ta", "Si", "Si", "Si", "Si", "Si", "Si", "Si", "Si", "Si", "Ta", "Ta", "Ta", "Ta", "Ta", "Ta", "Si", "Si", "Si", "Si", "Si", "Si", "Si", "Si", "Si"], "cartesian_positions_angstrom": [[7.356, 4.015, -14.855], [4.676, 0.007, -14.856], [2.002, 8.033, -14.793], [2.178, 0.272, -14.194], [1.825, 3.756, -14.195], [7.186, 11.782, -14.195], [4.845, 4.288, -14.191], [7.524, 8.311, -14.181], [4.509, 7.76, -14.182], [6.015, 2.012, -13.629], [3.342, 10.033, -13.566], [0.657, 6.038, -13.565], [3.546, 2.384, -12.772], [6.212, 6.33, -12.772], [5.818, 9.736, -12.77], [0.452, 1.635, -12.767], [0.873, 10.398, -12.736], [3.125, 5.668, -12.731], [7.42, 4.023, -12.168], [4.607, 12.043, -12.171], [2.002, 8.035, -11.73], [7.53, 8.176, -11.334], [4.507, 7.893, -11.329], [4.996, 4.297, -11.257], [1.727, 3.879, -11.247], [7.035, 11.775, -11.252], [2.28, 0.137, -11.243], [6.021, 2.017, -10.561], [2.042, 6.147, -9.965], [1.982, 9.913, -9.96], [5.926, 6.249, -9.878], [6.125, 9.82, -9.874], [2.005, 2.012, -9.629], [4.196, 2.008, -8.603], [7.847, 2.017, -8.601], [8.012, 6.014, -8.565], [4.04, 10.054, -8.562], [3.954, 6.055, -8.411], [0.069, 10.013, -8.41], [4.036, 0.032, -7.133], [8.008, 3.993, -7.134], [8.009, 0.046, -7.095], [4.035, 3.979, -7.096], [0.022, 7.988, -7.059], [3.997, 8.078, -7.057], [6.014, -0.005, -5.664], [6.031, 4.02, -5.664], [6.025, 8.03, -5.665], [2.018, 0.018, -5.698], [1.999, 3.997, -5.699], [2.009, 8.03, -5.635], [6.022, 10.037, -4.256], [6.022, 2.007, -4.256], [6.022, 6.022, -4.256], [2.007, 10.037, -4.256], [2.007, 2.007, -4.256], [2.007, 6.022, -4.256], [0.0, 10.037, -2.844], [0.0, 2.007, -2.844], [0.0, 6.022, -2.844], [4.015, 10.037, -2.844], [4.015, 2.007, -2.844], [4.015, 6.022, -2.844], [0.0, 0.0, -1.422], [8.029, 4.015, -1.422], [8.029, 8.029, -1.422], [4.015, 12.044, -1.422], [4.015, 4.015, -1.422], [4.015, 8.029, -1.422], [6.022, 0.0, 0.0], [6.022, 4.015, 0.0], [6.022, 8.029, 0.0], [2.007, 0.0, 0.0], [2.007, 4.015, 0.0], [2.007, 8.029, 0.0], [6.022, 10.037, 1.411], [6.022, 2.007, 1.411], [6.022, 6.022, 1.411], [2.007, 10.037, 1.411], [2.007, 2.007, 1.411], [2.007, 6.022, 1.411], [0.0, 10.037, 2.822], [0.0, 2.007, 2.822], [0.0, 6.022, 2.822], [4.015, 10.037, 2.822], [4.015, 2.007, 2.822], [4.015, 6.022, 2.822], [0.0, 0.0, 4.245], [8.029, 4.015, 4.245], [8.029, 8.029, 4.245], [4.015, 12.044, 4.245], [4.015, 4.015, 4.245], [4.015, 8.029, 4.245], [6.028, 0.017, 5.678], [6.026, 3.996, 5.682], [6.026, 8.011, 5.668], [2.004, 0.012, 5.668], [2.005, 4.025, 5.682], [2.002, 8.006, 5.678], [6.055, 10.033, 7.043], [1.973, 10.034, 7.042], [2.012, 2.019, 7.082], [6.014, 6.003, 7.08], [6.02, 2.009, 7.123], [2.005, 6.013, 7.123], [4.013, 10.03, 8.37], [7.998, 6.041, 8.53], [0.026, 1.972, 8.531], [8.029, 10.028, 8.515], [4.035, 6.005, 8.541], [3.99, 2.01, 8.544], [3.997, 8.099, 9.834], [4.044, 11.959, 9.837], [8.023, 4.006, 9.895], [0.015, 8.051, 9.978], [8.018, 12.005, 9.978], [4.012, 4.01, 10.006], [2.076, 7.986, 11.316], [5.962, 0.018, 11.323], [5.978, 8.247, 11.368], [2.056, 11.8, 11.367], [1.877, 4.176, 11.536], [6.136, 3.823, 11.541], [2.696, 1.899, 12.492], [5.321, 6.098, 12.494], [2.82, 6.24, 13.195], [5.192, 1.76, 13.197], [2.45, 9.758, 13.2], [5.565, 10.289, 13.203], [0.186, 2.486, 13.25], [7.83, 5.508, 13.248], [4.007, 4.001, 13.931], [6.71, 7.984, 13.969], [1.302, 0.016, 13.972], [3.792, 11.699, 14.468], [4.221, 8.348, 14.469], [1.09, 7.642, 14.484], [6.922, 0.363, 14.491], [1.587, 4.361, 14.646], [6.428, 3.64, 14.647], [8.02, 10.022, 15.13], [2.67, 1.986, 15.198], [5.34, 6.013, 15.199], [5.505, 10.296, 15.858], [0.169, 2.262, 15.892], [2.841, 6.287, 15.877], [5.169, 1.721, 15.881], [7.841, 5.743, 15.891], [2.505, 9.753, 15.857], [1.329, 12.035, 16.493], [4.004, 4.004, 16.482], [6.68, 8.016, 16.492], [6.903, 0.307, 17.252], [1.553, 4.33, 17.296], [4.222, 8.337, 17.245], [6.454, 3.671, 17.296], [1.104, 7.694, 17.249], [3.786, 11.708, 17.245], [8.017, 10.023, 17.942], [2.667, 1.995, 17.974], [5.338, 6.008, 17.974], [5.094, 1.621, 18.65], [7.766, 5.641, 18.658], [2.413, 9.654, 18.638], [0.239, 2.364, 18.66], [2.91, 6.384, 18.651], [5.592, 10.394, 18.639], [1.325, 12.026, 19.277], [4.002, 3.999, 19.288], [6.68, 8.017, 19.277], [6.859, 0.257, 19.954], [1.502, 4.281, 19.965], [4.18, 8.297, 19.945], [6.501, 3.729, 19.967], [1.144, 7.752, 19.955], [3.823, 11.756, 19.946], [2.663, 1.993, 20.572], [5.336, 6.016, 20.572], [8.014, 10.026, 20.589], [0.206, 2.317, 21.346], [2.875, 6.342, 21.34], [5.56, 10.349, 21.339], [7.795, 5.684, 21.346], [2.441, 9.697, 21.34], [5.125, 1.66, 21.34], [1.316, 12.022, 22.072], [3.998, 4.002, 22.046], [6.681, 8.025, 22.073], [6.423, 3.638, 22.744], [1.07, 7.662, 22.748], [3.743, 11.669, 22.728], [1.574, 4.368, 22.745], [4.255, 8.381, 22.728], [6.929, 0.345, 22.75]]}, "structure_relaxed_in_r2scan": {"lattice_angstrom": [[8.029, 0.0, 0.0], [0.0, 12.044, 0.0], [-2.016, 1.992, 38.379]], "species": ["Ta", "Ta", "Ta", "Si", "Si", "Si", "Si", "Si", "Si", "Si", "Si", "Si", "Ta", "Ta", "Ta", "Ta", "Ta", "Ta", "Si", "Si", "Si", "As", "As", "As", "As", "As", "As", "Al", "Al", "Al", "Al", "Al", "Al", "As", "As", "As", "As", "As", "As", "Ga", "Ga", "Ga", "Ga", "Ga", "Ga", "As", "As", "As", "As", "As", "As", "Al", "Al", "Al", "Al", "Al", "Al", "As", "As", "As", "As", "As", "As", "Ga", "Ga", "Ga", "Ga", "Ga", "Ga", "As", "As", "As", "As", "As", "As", "Al", "Al", "Al", "Al", "Al", "Al", "As", "As", "As", "As", "As", "As", "Ga", "Ga", "Ga", "Ga", "Ga", "Ga", "As", "As", "As", "As", "As", "As", "Al", "Al", "Al", "Al", "Al", "Al", "As", "As", "As", "As", "As", "As", "Ga", "Ga", "Ga", "Ga", "Ga", "Ga", "As", "As", "As", "As", "As", "As", "Si", "Si", "Ta", "Ta", "Ta", "Ta", "Ta", "Ta", "Si", "Si", "Si", "Si", "Si", "Si", "Si", "Si", "Si", "Ta", "Ta", "Ta", "Si", "Si", "Si", "Si", "Si", "Si", "Si", "Si", "Si", "Ta", "Ta", "Ta", "Ta", "Ta", "Ta", "Si", "Si", "Si", "Si", "Si", "Si", "Si", "Si", "Si", "Ta", "Ta", "Ta", "Si", "Si", "Si", "Si", "Si", "Si", "Si", "Si", "Si", "Ta", "Ta", "Ta", "Ta", "Ta", "Ta", "Si", "Si", "Si", "Si", "Si", "Si", "Si", "Si", "Si"], "cartesian_positions_angstrom": [[7.363, 4.025, -15.022], [4.684, -0.0, -15.023], [2.009, 8.035, -14.946], [2.187, 0.266, -14.307], [1.831, 3.758, -14.306], [7.187, 11.784, -14.275], [4.86, 4.285, -14.275], [7.536, 8.283, -14.265], [4.51, 7.787, -14.265], [6.024, 2.012, -13.733], [3.336, 10.044, -13.684], [0.681, 6.025, -13.684], [3.511, 2.432, -12.886], [6.212, 6.311, -12.895], [5.835, 9.759, -12.894], [0.507, 1.592, -12.886], [0.855, 10.362, -12.847], [3.162, 5.707, -12.846], [7.432, 3.947, -12.372], [4.617, 12.123, -12.373], [2.008, 8.034, -11.811], [7.52, 8.17, -11.421], [4.526, 7.895, -11.421], [5.238, 3.99, -11.24], [1.76, 3.905, -11.294], [6.812, 12.073, -11.24], [2.258, 0.118, -11.296], [6.02, 2.008, -9.891], [1.952, 6.247, -10.023], [2.063, 9.819, -10.023], [5.868, 6.178, -9.985], [6.176, 9.885, -9.985], [2.006, 2.01, -9.738], [4.051, 1.999, -8.426], [7.99, 2.019, -8.427], [7.948, 6.031, -8.599], [4.096, 10.032, -8.598], [3.915, 6.049, -8.492], [0.1, 10.014, -8.492], [4.03, -0.055, -7.091], [8.013, 4.073, -7.092], [8.045, -0.036, -7.061], [3.999, 4.054, -7.061], [0.007, 8.005, -7.096], [4.008, 8.057, -7.095], [6.028, -0.012, -5.662], [6.016, 4.028, -5.662], [6.022, 8.03, -5.677], [2.028, -0.005, -5.663], [1.986, 4.02, -5.664], [2.008, 8.03, -5.667], [6.022, 10.037, -4.256], [6.022, 2.007, -4.256], [6.022, 6.022, -4.256], [2.007, 10.037, -4.256], [2.007, 2.007, -4.256], [2.007, 6.022, -4.256], [0.0, 10.037, -2.844], [0.0, 2.007, -2.844], [0.0, 6.022, -2.844], [4.015, 10.037, -2.844], [4.015, 2.007, -2.844], [4.015, 6.022, -2.844], [0.0, 0.0, -1.422], [8.029, 4.015, -1.422], [8.029, 8.029, -1.422], [4.015, 12.044, -1.422], [4.015, 4.015, -1.422], [4.015, 8.029, -1.422], [6.022, 0.0, 0.0], [6.022, 4.015, 0.0], [6.022, 8.029, 0.0], [2.007, 0.0, 0.0], [2.007, 4.015, 0.0], [2.007, 8.029, 0.0], [6.022, 10.037, 1.411], [6.022, 2.007, 1.411], [6.022, 6.022, 1.411], [2.007, 10.037, 1.411], [2.007, 2.007, 1.411], [2.007, 6.022, 1.411], [0.0, 10.037, 2.822], [0.0, 2.007, 2.822], [0.0, 6.022, 2.822], [4.015, 10.037, 2.822], [4.015, 2.007, 2.822], [4.015, 6.022, 2.822], [0.0, 0.0, 4.245], [8.029, 4.015, 4.245], [8.029, 8.029, 4.245], [4.015, 12.044, 4.245], [4.015, 4.015, 4.245], [4.015, 8.029, 4.245], [6.028, 0.012, 5.668], [6.027, 4.0, 5.67], [6.025, 8.016, 5.66], [2.004, 0.008, 5.66], [2.002, 4.024, 5.67], [2.001, 8.012, 5.668], [6.055, 10.034, 7.051], [1.972, 10.034, 7.051], [2.006, 2.017, 7.077], [6.021, 6.006, 7.076], [6.021, 2.007, 7.114], [2.006, 6.016, 7.114], [4.014, 10.032, 8.373], [8.005, 6.055, 8.52], [0.021, 1.964, 8.52], [8.028, 10.032, 8.52], [4.036, 5.995, 8.523], [3.991, 2.025, 8.523], [4.016, 8.079, 9.822], [4.01, 11.984, 9.822], [8.026, 4.01, 9.868], [0.033, 8.053, 9.993], [7.992, 12.01, 9.993], [4.011, 4.01, 10.02], [2.101, 7.974, 11.306], [5.924, 0.04, 11.308], [5.986, 8.248, 11.372], [2.038, 11.808, 11.371], [1.868, 4.199, 11.529], [6.154, 3.814, 11.529], [2.735, 1.946, 12.489], [5.282, 6.065, 12.489], [2.812, 6.255, 13.214], [5.205, 1.756, 13.214], [2.405, 9.745, 13.211], [5.613, 10.31, 13.212], [0.179, 2.484, 13.244], [7.836, 5.527, 13.244], [4.008, 4.005, 13.938], [6.699, 8.014, 13.986], [1.317, -0.003, 13.986], [3.796, 11.687, 14.444], [4.22, 8.368, 14.444], [1.066, 7.65, 14.487], [6.95, 0.361, 14.487], [1.608, 4.348, 14.633], [6.408, 3.663, 14.633], [8.022, 10.027, 15.139], [2.678, 1.98, 15.212], [5.338, 6.03, 15.212], [5.491, 10.306, 15.849], [0.161, 2.29, 15.882], [2.831, 6.299, 15.868], [5.184, 1.711, 15.868], [7.854, 5.719, 15.882], [2.525, 9.748, 15.849], [1.334, 12.042, 16.51], [4.008, 4.005, 16.505], [6.682, 8.012, 16.51], [6.891, 0.303, 17.272], [1.554, 4.326, 17.313], [4.214, 8.327, 17.269], [6.462, 3.684, 17.313], [1.124, 7.707, 17.272], [3.801, 11.726, 17.27], [8.022, 10.027, 17.966], [2.668, 1.992, 17.993], [5.347, 6.017, 17.993], [5.105, 1.635, 18.686], [7.777, 5.649, 18.69], [2.424, 9.667, 18.673], [0.238, 2.36, 18.69], [2.91, 6.374, 18.685], [5.591, 10.386, 18.673], [1.332, 12.03, 19.295], [4.008, 4.004, 19.303], [6.683, 8.023, 19.295], [6.86, 0.262, 19.987], [1.507, 4.281, 20.01], [4.185, 8.301, 19.982], [6.508, 3.728, 20.01], [1.155, 7.747, 19.987], [3.83, 11.752, 19.982], [2.668, 1.992, 20.6], [5.346, 6.017, 20.6], [8.022, 10.026, 20.601], [0.202, 2.303, 21.399], [2.885, 6.339, 21.403], [5.563, 10.351, 21.403], [7.812, 5.706, 21.4], [2.452, 9.702, 21.403], [5.129, 1.67, 21.403], [1.321, 12.025, 22.102], [4.007, 4.004, 22.09], [6.693, 8.028, 22.101], [6.446, 3.638, 22.809], [1.093, 7.675, 22.811], [3.759, 11.678, 22.793], [1.569, 4.37, 22.809], [4.256, 8.375, 22.793], [6.922, 0.334, 22.81]]}}, {"contact_face": "(10-10)", "contact_strains_percent": [4.3, -1.4], "area_angstrom2": 96.7, "formula": "Al24As54Ga24Si58Ta33", "electron_barrier_eV": 0.99, "hole_barrier_eV": 0.75, "interface_energy_J_per_m2": 1.56, "rough_electron_barriers_at_the_semiconductors_upper_and_lower_faces_from_the_field_in_its_middle_eV": [1.15, 0.83], "k_mesh": [4, 2, 1], "largest_force_eV_per_angstrom": 0.107, "relaxation_settled": true, "thickest_mixed_layer_angstrom": 0.0, "contact_atoms": 91, "contact_atoms_over_3.6_angstrom_from_the_semiconductors": 57, "structure_from_the_learned_potential": {"lattice_angstrom": [[8.029, 0.0, 0.0], [0.0, 12.044, 0.0], [0.531, -2.008, 38.468]], "species": ["Ta", "Ta", "Ta", "Si", "Si", "Si", "Si", "Si", "Si", "Si", "Si", "Si", "Ta", "Ta", "Ta", "Ta", "Ta", "Ta", "Si", "Si", "As", "As", "As", "As", "As", "As", "Al", "Al", "Al", "Al", "Al", "Al", "As", "As", "As", "As", "As", "As", "Ga", "Ga", "Ga", "Ga", "Ga", "Ga", "As", "As", "As", "As", "As", "As", "Al", "Al", "Al", "Al", "Al", "Al", "As", "As", "As", "As", "As", "As", "Ga", "Ga", "Ga", "Ga", "Ga", "Ga", "As", "As", "As", "As", "As", "As", "Al", "Al", "Al", "Al", "Al", "Al", "As", "As", "As", "As", "As", "As", "Ga", "Ga", "Ga", "Ga", "Ga", "Ga", "As", "As", "As", "As", "As", "As", "Al", "Al", "Al", "Al", "Al", "Al", "As", "As", "As", "As", "As", "As", "Ga", "Ga", "Ga", "Ga", "Ga", "Ga", "As", "As", "As", "As", "As", "As", "Si", "Si", "Si", "Ta", "Ta", "Ta", "Ta", "Ta", "Ta", "Si", "Si", "Si", "Si", "Si", "Si", "Si", "Si", "Ta", "Ta", "Ta", "Si", "Si", "Si", "Si", "Si", "Si", "Si", "Si", "Si", "Ta", "Ta", "Ta", "Ta", "Ta", "Ta", "Si", "Si", "Si", "Si", "Si", "Si", "Si", "Si", "Si", "Ta", "Ta", "Ta", "Si", "Si", "Si", "Si", "Si", "Si", "Si", "Si", "Si", "Ta", "Ta", "Ta", "Ta", "Ta", "Ta", "Si", "Si", "Si", "Si", "Si", "Si", "Si", "Si", "Si"], "cartesian_positions_angstrom": [[0.11, 2.007, -14.938], [2.789, 10.055, -14.904], [5.466, 6.004, -14.889], [4.392, 3.627, -14.342], [3.856, 0.386, -14.343], [1.692, 7.647, -14.312], [6.568, 8.418, -14.311], [1.196, 4.37, -14.306], [7.056, 11.694, -14.297], [4.131, 8.03, -13.579], [6.84, 3.914, -13.576], [1.407, 0.099, -13.571], [2.977, 5.709, -12.922], [5.278, 10.341, -12.911], [5.589, 1.604, -12.917], [2.646, 2.41, -12.913], [7.919, 6.333, -12.868], [0.342, 9.725, -12.829], [2.826, 10.352, -12.245], [5.438, 5.707, -12.205], [7.018, 11.797, -11.44], [1.218, 4.273, -11.443], [1.741, 7.603, -11.434], [6.512, 8.427, -11.43], [4.537, 3.583, -11.387], [3.702, 0.425, -11.385], [2.124, 2.192, -10.105], [5.984, 1.797, -10.081], [1.777, 9.69, -10.023], [6.212, 6.411, -9.947], [5.911, 10.232, -9.844], [2.111, 5.85, -9.765], [0.033, 2.004, -8.69], [3.836, 10.027, -8.586], [4.184, 6.051, -8.525], [4.04, 2.017, -8.504], [7.953, 10.015, -8.452], [0.057, 6.042, -8.431], [-0.004, 0.05, -7.138], [8.046, 3.95, -7.134], [3.931, 0.006, -7.108], [4.002, 8.056, -7.104], [4.111, 4.011, -7.085], [8.018, 8.039, -7.008], [5.993, -0.002, -5.715], [6.083, 4.004, -5.654], [5.99, 8.036, -5.651], [1.963, 0.007, -5.662], [2.044, 4.014, -5.708], [2.02, 8.03, -5.651], [6.022, 10.037, -4.256], [6.022, 2.007, -4.256], [6.022, 6.022, -4.256], [2.007, 10.037, -4.256], [2.007, 2.007, -4.256], [2.007, 6.022, -4.256], [0.0, 10.037, -2.844], [0.0, 2.007, -2.844], [0.0, 6.022, -2.844], [4.015, 10.037, -2.844], [4.015, 2.007, -2.844], [4.015, 6.022, -2.844], [0.0, 0.0, -1.422], [8.029, 4.015, -1.422], [8.029, 8.029, -1.422], [4.015, 12.044, -1.422], [4.015, 4.015, -1.422], [4.015, 8.029, -1.422], [6.022, 0.0, 0.0], [6.022, 4.015, 0.0], [6.022, 8.029, 0.0], [2.007, 0.0, 0.0], [2.007, 4.015, 0.0], [2.007, 8.029, 0.0], [6.022, 10.037, 1.411], [6.022, 2.007, 1.411], [6.022, 6.022, 1.411], [2.007, 10.037, 1.411], [2.007, 2.007, 1.411], [2.007, 6.022, 1.411], [0.0, 10.037, 2.822], [0.0, 2.007, 2.822], [0.0, 6.022, 2.822], [4.015, 10.037, 2.822], [4.015, 2.007, 2.822], [4.015, 6.022, 2.822], [0.0, 0.0, 4.245], [8.029, 4.015, 4.245], [8.029, 8.029, 4.245], [4.015, 12.044, 4.245], [4.015, 4.015, 4.245], [4.015, 8.029, 4.245], [6.023, -0.068, 5.651], [6.022, 4.011, 5.657], [6.021, 8.092, 5.651], [2.008, -0.013, 5.695], [2.008, 4.01, 5.682], [2.008, 8.035, 5.695], [6.041, 6.081, 6.992], [5.998, 1.942, 6.995], [2.033, 6.015, 7.102], [1.978, 2.006, 7.104], [2.007, 10.034, 7.143], [6.021, 10.034, 7.176], [8.009, 6.053, 8.434], [4.029, 1.959, 8.439], [4.094, 6.035, 8.454], [7.946, 1.981, 8.457], [0.016, 10.047, 8.621], [3.998, 10.012, 8.623], [7.271, 4.031, 9.619], [4.758, 3.982, 9.621], [0.062, 7.972, 9.974], [3.958, 0.039, 9.983], [7.895, 0.063, 10.002], [4.152, 7.95, 10.004], [2.128, 7.463, 11.318], [1.884, 0.557, 11.326], [6.177, 7.999, 11.548], [5.874, 0.011, 11.565], [0.312, 4.226, 11.822], [3.668, 3.804, 11.824], [6.002, 4.01, 12.785], [2.349, 8.912, 13.13], [1.61, 11.155, 13.133], [1.834, 2.47, 13.301], [2.137, 5.561, 13.303], [7.377, 9.662, 13.313], [4.609, 10.422, 13.314], [4.899, 1.76, 13.34], [7.096, 6.265, 13.344], [4.626, 6.037, 14.061], [7.371, 1.993, 14.061], [0.782, 7.712, 14.616], [3.18, 0.313, 14.616], [5.757, 8.283, 14.695], [6.235, 11.787, 14.698], [0.454, 4.265, 14.77], [3.515, 3.762, 14.771], [0.663, 0.06, 15.391], [3.295, 7.966, 15.393], [5.998, 4.016, 15.43], [1.746, 2.394, 16.008], [4.375, 10.387, 15.943], [7.057, 6.388, 16.007], [4.937, 1.645, 16.004], [7.618, 9.686, 15.944], [2.222, 5.635, 16.012], [4.65, 6.024, 16.678], [7.346, 2.005, 16.676], [1.984, 10.035, 16.609], [3.541, 3.683, 17.427], [6.194, 11.706, 17.384], [0.879, 7.707, 17.365], [0.421, 4.347, 17.429], [3.08, 0.32, 17.361], [5.797, 8.367, 17.386], [5.993, 4.015, 18.194], [0.622, -0.006, 18.157], [3.335, 8.029, 18.161], [2.165, 5.75, 18.79], [4.832, 1.726, 18.773], [7.518, 9.768, 18.762], [1.796, 2.277, 18.786], [4.47, 10.301, 18.76], [7.158, 6.301, 18.788], [4.658, 6.025, 19.476], [7.331, 2.008, 19.472], [1.978, 10.036, 19.436], [0.395, 4.386, 20.103], [3.066, 0.368, 20.072], [5.752, 8.402, 20.077], [3.569, 3.645, 20.098], [6.244, 11.672, 20.074], [0.894, 7.666, 20.084], [3.323, 8.026, 20.778], [5.998, 4.021, 20.794], [0.643, -0.004, 20.778], [2.198, 5.702, 21.48], [4.882, 1.681, 21.452], [7.562, 9.703, 21.462], [7.125, 6.351, 21.482], [1.75, 2.336, 21.469], [4.427, 10.359, 21.448], [4.66, 6.02, 22.303], [7.327, 2.004, 22.3], [1.979, 10.036, 22.296], [0.835, 7.776, 22.891], [3.499, 3.743, 22.864], [6.176, 11.754, 22.838], [0.456, 4.27, 22.891], [3.133, 0.282, 22.839], [5.815, 8.3, 22.863]]}, "structure_relaxed_in_r2scan": {"lattice_angstrom": [[8.029, 0.0, 0.0], [0.0, 12.044, 0.0], [0.55, -2.004, 38.537]], "species": ["Ta", "Ta", "Ta", "Si", "Si", "Si", "Si", "Si", "Si", "Si", "Si", "Si", "Ta", "Ta", "Ta", "Ta", "Ta", "Ta", "Si", "Si", "As", "As", "As", "As", "As", "As", "Al", "Al", "Al", "Al", "Al", "Al", "As", "As", "As", "As", "As", "As", "Ga", "Ga", "Ga", "Ga", "Ga", "Ga", "As", "As", "As", "As", "As", "As", "Al", "Al", "Al", "Al", "Al", "Al", "As", "As", "As", "As", "As", "As", "Ga", "Ga", "Ga", "Ga", "Ga", "Ga", "As", "As", "As", "As", "As", "As", "Al", "Al", "Al", "Al", "Al", "Al", "As", "As", "As", "As", "As", "As", "Ga", "Ga", "Ga", "Ga", "Ga", "Ga", "As", "As", "As", "As", "As", "As", "Al", "Al", "Al", "Al", "Al", "Al", "As", "As", "As", "As", "As", "As", "Ga", "Ga", "Ga", "Ga", "Ga", "Ga", "As", "As", "As", "As", "As", "As", "Si", "Si", "Si", "Ta", "Ta", "Ta", "Ta", "Ta", "Ta", "Si", "Si", "Si", "Si", "Si", "Si", "Si", "Si", "Ta", "Ta", "Ta", "Si", "Si", "Si", "Si", "Si", "Si", "Si", "Si", "Si", "Ta", "Ta", "Ta", "Ta", "Ta", "Ta", "Si", "Si", "Si", "Si", "Si", "Si", "Si", "Si", "Si", "Ta", "Ta", "Ta", "Si", "Si", "Si", "Si", "Si", "Si", "Si", "Si", "Si", "Ta", "Ta", "Ta", "Ta", "Ta", "Ta", "Si", "Si", "Si", "Si", "Si", "Si", "Si", "Si", "Si"], "cartesian_positions_angstrom": [[0.096, 2.003, -14.964], [2.775, 10.024, -14.93], [5.446, 6.029, -14.928], [4.389, 3.641, -14.334], [3.833, 0.364, -14.329], [1.693, 7.65, -14.308], [6.529, 8.401, -14.306], [1.187, 4.343, -14.301], [7.03, 11.708, -14.298], [4.11, 8.024, -13.606], [6.842, 3.878, -13.58], [1.374, 0.13, -13.587], [2.974, 5.665, -12.936], [5.251, 10.368, -12.938], [5.552, 1.59, -12.938], [2.657, 2.427, -12.941], [7.913, 6.316, -12.884], [0.307, 9.735, -12.872], [2.759, 10.401, -12.275], [5.458, 5.684, -12.279], [6.996, 11.823, -11.438], [1.189, 4.237, -11.447], [1.726, 7.574, -11.435], [6.48, 8.465, -11.43], [4.546, 3.576, -11.348], [3.635, 0.464, -11.334], [2.147, 2.248, -10.056], [5.964, 1.77, -10.059], [1.855, 9.694, -10.047], [6.195, 6.375, -10.012], [5.969, 10.252, -9.823], [2.091, 5.814, -9.787], [0.033, 2.006, -8.694], [3.878, 10.032, -8.568], [4.176, 6.034, -8.538], [4.048, 2.015, -8.457], [8.014, 10.01, -8.464], [0.039, 6.043, -8.45], [0.013, 0.04, -7.142], [8.044, 3.966, -7.139], [3.941, -0.012, -7.08], [4.02, 8.039, -7.111], [4.113, 4.031, -7.066], [8.035, 8.032, -7.016], [6.011, -0.002, -5.714], [6.088, 4.005, -5.652], [6.004, 8.034, -5.657], [1.966, 0.008, -5.657], [2.038, 4.016, -5.708], [2.035, 8.028, -5.658], [6.022, 10.037, -4.256], [6.022, 2.007, -4.256], [6.022, 6.022, -4.256], [2.007, 10.037, -4.256], [2.007, 2.007, -4.256], [2.007, 6.022, -4.256], [0.0, 10.037, -2.844], [0.0, 2.007, -2.844], [0.0, 6.022, -2.844], [4.015, 10.037, -2.844], [4.015, 2.007, -2.844], [4.015, 6.022, -2.844], [0.0, 0.0, -1.422], [8.029, 4.015, -1.422], [8.029, 8.029, -1.422], [4.015, 12.044, -1.422], [4.015, 4.015, -1.422], [4.015, 8.029, -1.422], [6.022, 0.0, 0.0], [6.022, 4.015, 0.0], [6.022, 8.029, 0.0], [2.007, 0.0, 0.0], [2.007, 4.015, 0.0], [2.007, 8.029, 0.0], [6.022, 10.037, 1.411], [6.022, 2.007, 1.411], [6.022, 6.022, 1.411], [2.007, 10.037, 1.411], [2.007, 2.007, 1.411], [2.007, 6.022, 1.411], [0.0, 10.037, 2.822], [0.0, 2.007, 2.822], [0.0, 6.022, 2.822], [4.015, 10.037, 2.822], [4.015, 2.007, 2.822], [4.015, 6.022, 2.822], [0.0, 0.0, 4.245], [8.029, 4.015, 4.245], [8.029, 8.029, 4.245], [4.015, 12.044, 4.245], [4.015, 4.015, 4.245], [4.015, 8.029, 4.245], [6.022, -0.066, 5.639], [6.021, 4.013, 5.655], [6.02, 8.09, 5.639], [2.009, -0.013, 5.68], [2.006, 4.012, 5.675], [2.004, 8.038, 5.68], [6.039, 6.086, 6.994], [5.999, 1.939, 6.994], [2.032, 6.022, 7.093], [1.975, 2.002, 7.094], [2.003, 10.034, 7.131], [6.019, 10.034, 7.157], [8.015, 6.056, 8.427], [4.021, 1.964, 8.426], [4.084, 6.041, 8.451], [7.951, 1.981, 8.453], [0.006, 10.064, 8.601], [3.999, 10.001, 8.6], [7.261, 4.032, 9.617], [4.766, 3.99, 9.618], [0.078, 7.995, 9.951], [3.924, 0.025, 9.951], [7.863, 0.066, 10.007], [4.167, 7.955, 10.006], [2.13, 7.486, 11.311], [1.868, 0.535, 11.312], [6.199, 7.998, 11.546], [5.823, 0.03, 11.55], [0.292, 4.184, 11.818], [3.687, 3.843, 11.811], [6.002, 4.015, 12.757], [2.34, 8.913, 13.148], [1.636, 11.15, 13.144], [1.874, 2.453, 13.29], [2.105, 5.574, 13.292], [7.412, 9.634, 13.291], [4.592, 10.435, 13.287], [4.882, 1.79, 13.369], [7.123, 6.236, 13.371], [4.613, 6.042, 14.042], [7.391, 1.987, 14.043], [0.775, 7.716, 14.614], [3.199, 0.311, 14.607], [5.773, 8.267, 14.654], [6.232, 11.8, 14.656], [0.463, 4.213, 14.72], [3.509, 3.817, 14.717], [0.655, 0.04, 15.398], [3.324, 7.986, 15.402], [5.999, 4.012, 15.434], [1.772, 2.378, 15.976], [4.396, 10.407, 15.917], [7.08, 6.365, 16.003], [4.921, 1.661, 15.999], [7.608, 9.663, 15.919], [2.203, 5.648, 15.982], [4.641, 6.022, 16.679], [7.36, 2.004, 16.675], [1.985, 10.035, 16.638], [3.545, 3.689, 17.411], [6.204, 11.72, 17.379], [0.879, 7.707, 17.365], [0.428, 4.333, 17.419], [3.093, 0.321, 17.359], [5.795, 8.352, 17.377], [6.0, 4.014, 18.212], [0.638, -0.009, 18.171], [3.335, 8.038, 18.18], [2.16, 5.748, 18.812], [4.836, 1.724, 18.8], [7.517, 9.757, 18.786], [1.809, 2.28, 18.808], [4.49, 10.309, 18.783], [7.163, 6.301, 18.807], [4.661, 6.023, 19.495], [7.336, 2.004, 19.487], [1.99, 10.034, 19.459], [0.399, 4.36, 20.124], [3.071, 0.346, 20.104], [5.758, 8.386, 20.103], [3.57, 3.659, 20.119], [6.245, 11.687, 20.104], [0.896, 7.682, 20.108], [3.316, 8.03, 20.808], [6.004, 4.017, 20.816], [0.647, -0.007, 20.8], [2.188, 5.706, 21.512], [4.875, 1.703, 21.495], [7.554, 9.718, 21.503], [7.136, 6.342, 21.511], [1.767, 2.317, 21.505], [4.45, 10.338, 21.495], [4.662, 6.027, 22.306], [7.336, 2.008, 22.334], [1.987, 10.03, 22.333], [0.813, 7.753, 22.952], [3.492, 3.718, 22.935], [6.165, 11.765, 22.891], [0.477, 4.298, 22.953], [3.155, 0.272, 22.886], [5.831, 8.322, 22.934]]}}], "notes_on_the_results": {"notes": ["in cells 1, 2 and 3 the two interfaces together are rich in the semiconductor's anions, as the search could choose among a face's endings and add atoms; a real contact with fewer to draw on could have another barrier", "the search could add or remove atoms at the chemical potentials given, as if from a reservoir, and the interface energy includes what that gained; had the two crystals been their only source, with pure elements left over or the alloy's proportions shifted, the same cells would give 2.04 J/m², or less if those elements reacted in turn", "along (001) this ordered alloy is a stack of pure planes, and the search tried only three of each face's four endings, so which parent compound's layer meets the contact, and a surplus of up to a plane, may come from that limit or from only a slight preference"]}, "run_times": ["structure search with the learned potential PET-MAD, 3 runs (193 to 239 atoms): 693 to 866 s each on 16 vCPUs (AMD EPYC, Intel Xeon).", "r²SCAN relaxation in our DFT code (239 atoms): 505 s on 60 vCPUs (AMD EPYC).", "r²SCAN single point in our DFT code (239 atoms): 338 s on 60 vCPUs (AMD EPYC).", "r²SCAN relaxation in our DFT code, 2 runs (193 to 194 atoms): 214 to 494 s each on 16 vCPUs (AMD EPYC).", "r²SCAN single point in our DFT code, 2 runs (193 to 194 atoms): 209 to 279 s each on 16 vCPUs (AMD EPYC, Intel Xeon)."]}